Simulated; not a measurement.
{"formula": "Nb2Co2Ir", "space_group": "P4/mbm", "property": "Bader charges", "method": {"name": "r²SCAN, with Bader's analysis of the density", "program": "our DFT code", "known_error": "In our tests on over 100 crystals, our DFT code's and VASP's mean charges of an element differed by 0.01 e in the median, and by about 0.3 e at most, in perchlorates, where our DFT code's match a calculation with all the electrons."}, "notes": ["A Bader charge is not an oxidation state: in a salt it's usually smaller, and in an alloy it also counts how the atoms share the space.", "Our own script averages the atoms' charges, and gives any maximum of the density on a bond between two like atoms of a non-metal or metalloid to those atoms.", "Electrons between the atoms, as in an electride, count as an atom's unless the density has a maximum there.", "The values leave out spin–orbit coupling.", "The remaining notes are on the crystal's structure and ground state.", "r²SCAN puts the magnetic metals Cr, Fe and Co too low in energy beside many of their compounds, so one that has been made can seem unstable, most of all where that element is among its competing phases.", "r²SCAN can give a metal moments that are too large, or that the real one lacks, and can choose the wrong order."], "structure": {"cell": {"a": 6.762, "c": 3.086}, "sites": [["Nb", "4g", 0.1823, 0.6823, 0], ["Co", "4h", 0.3805, 0.8805, 0.5], ["Ir", "2b", 0, 0, 0.5]], "relaxed_in": "r²SCAN", "starting_structure": "a calculated one from the Alexandria database"}, "values": {"mean_charges_e": {"Nb": 1.31, "Co": -0.69, "Ir": -1.23}, "mean_basin_volumes_Å3": {"Nb": 12.6, "Co": 12.6, "Ir": 20.2}}, "ground_state": {"method": "r²SCAN", "program": "our DFT code", "energy_above_hull_meV_per_atom": 54, "magnetic_order": "antiferromagnetic"}, "run_times": {"this_property": ["Our DFT code, r²SCAN single point with Bader charges (10 atoms, 648 k-points, spin-polarised): 58 s on 16 vCPUs (AMD EPYC)."]}}